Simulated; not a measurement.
{"defect": "Hf in place of Ga", "passivant": "H", "place": "2.2 Å into the amorphous InGa₃Zn₂O₈ from interface 1, amorphous InGa₃Zn₂O₈ under amorphous Al₂O₃", "stack": "amorphous Al₂O₃ on amorphous InGa₃Zn₂O₈", "series": ["H beside an impurity on one Ga site of amorphous InGa₃Zn₂O₈ (at Ga3) in a stack of amorphous Al₂O₃ on amorphous InGa₃Zn₂O₈, by the impurity"], "model": "The clean cell has 270 atoms and is 11.0 × 11.0 Å in the plane. It repeats 14 Å of amorphous InGa₃Zn₂O₈ and 11 Å of amorphous Al₂O₃, with no vacuum. The periodic stack has 14 Å of amorphous InGa₃Zn₂O₈ and 11 Å of amorphous Al₂O₃, with two abrupt interfaces and no hydrogen. Both glasses were melted and quenched together, with walls to keep their cations from mixing, on the learned potential NEP89, and then annealed on the learned potential PET-MAD, while a restraint kept the layers from polarising along the normal. This one was chosen from 8 that r²SCAN relaxed, by their energies, gaps, built-in fields and odd coordinations. It was quenched as InGaZnO₄, and Ga then replaced half of the In, evenly in depth and on the sites with fewer neighbours. r²SCAN aged it by keeping whichever of 1022 local disturbances lowered it, and relaxed its atoms and its period at a fixed area. The glass rearranged on that replacement, with atoms moving by up to 2.2 Å, so a site may have other neighbours than in the InGaZnO₄ stack. It is one model of many possible local structures.", "method": "Plane-wave PAW DFT in our DFT code, with waves that fade out about a cutoff of 510 eV and end at 561, the one k-point (¼, ¼, ¼) and 0.01 eV of Gaussian smearing. The meta-GGA r²SCAN and the screened hybrid HSE06 each relaxed all the atoms, at a fixed lattice. The learned potential PET-MAD, which knows no charge, relaxed 42 starts of the bare defect and 128 with the passivant, and proposed their forms. Rough neutral single points, and then the relaxed states' orbitals, suggested which charges could be stable with the Fermi level between about 0.0 and 3.1 eV on HSE06's scale below. No charge past ±4 was tried, nor past ±2 in a cell that differs from the clean one only by an O atom or an added H. r²SCAN relaxed the likeliest forms, and any that were built by rule, with the charge +1 or 0 when bare and +2 or 0 with the passivant. In each charge that the bare defect or the passivated one held, it also relaxed any new form among the lowest two that another learned potential found from those forms and 32 or more distortions. For the bare and the passivated defect that search had two rounds, whose starts and forms are counted together, repeats included. The second had more and other distortions, and handed up to twice as many forms to r²SCAN. HSE06 relaxed the lowest of them, and further starts. Each charge's lowest state was then solved again with a free spin and a search for lower electronic states. A charge counts only if it stays at the defect, and its periodic images are removed by this study's own solution of Komsa and Pasquarello's model for layered dielectrics. The single points are only of the charges that HSE06 holds. So small a cell can't show a shallow level. A layer's band edges are calculated apart, in the same functional on a k-mesh, and lined up by the potential at its inner atoms. They are the bulk material's, and lack a thin layer's confinement, though a monolayer's are those of the lone sheet. A crystal's have r²SCAN's shift from spin–orbit coupling, which nothing else has, and a glass's lie in the tails of its bands. No energy has vibrations or temperature.", "known_errors": "Against 10 measured activation energies of H₂'s reaction with dangling bonds and of the H's loss, with zero-point terms, HSE06 was 0.35 eV off on average (16% of their size). That missed our marks, but beat predicting no change between like cases. The others' mean misses were: HISS 0.36 eV (17%), r²SCAN 0.39 eV (18%). At the Si and Ge of a channel, its barriers counted from H₂ in the gas were on average 0.33 eV too low (21%), and its energies to free an H atom 0.48 eV too high (18%). Some of the measured barriers count from H₂ dissolved in the oxide, which could move that first error by 0.1 eV (6%) either way. Those are all in Si, SiGe, SiC or SiO₂, and no other material's, passivant's or step's energy was checked. r²SCAN's anharmonic X–H stretches were on average 2.6% from 12 measured ones, some of them on free surfaces. That failed our check, as it did no better between like cases than predicting no change. Against 10 measured levels of dangling bonds at Si and SiC under SiO₂, HSE06 was 0.58 eV off on average (28% of the gap). That failed our check, as it did no better between like cases than predicting no change. On Si its +1/0 levels were on average 0.31 eV too low (28%), and its 0/−1 levels 0.13 eV too high (12%). On SiC those of a C adatom over a second-layer C, which may not be the measured centre, were 2.01 eV too high (62%). Against 46 measured levels of main-group defects in bulk crystals, placed in the middle of such stacks' channels, HSE06 gave a value for 43, and was 0.13 eV off on average (7% of the gap). That missed our marks, but beat predicting no change between like cases. Against 24 measured levels of transition metals placed likewise, HSE06 was 0.18 eV off on average (13% of the gap). That passed our check. Against 9 measured levels in insulators, which are less surely assigned, HSE06 gave a value for 7, and was 0.54 eV off on average (8% of the insulator's calculated gap), mostly too low. That missed our marks, but beat predicting no change between like cases. Against 36 measured valence offsets at insulators, HSE06 was 0.73 eV off on average (36% of their size), mostly too low. That missed our marks, but beat predicting no change between like cases. HSE06's isotropic hyperfine couplings were a median of 22% from 9 measured ones. That missed our marks, but beat predicting no change between like cases. A 4×4 k-mesh moved r²SCAN's formation energies of seven defects by up to 0.03 eV (about 1%) in a stack on Si that is 12 Å wide, and a Si vacancy's by 0.18 eV (about 5%) in one of 11 Å. The search for forms had one round unless the method says two, and it can miss a lower one, above all in a glass. After one round, a harder search put some charge over 0.1 eV lower in r²SCAN in 18 of 70 random defects, by 0.55 eV on average (19% of those formation energies) and up to 1.3. After two, a third round did so in 8 of 50 others, by 0.47 eV on average (23% of those formation energies) and up to 1.0. A state with fewer than two unpaired electrons had our DFT code's light search for lower electronic states, and its standard one lowered none of 180 such states. In 139 defects, VASP's r²SCAN levels on the same structures differed by 0.02 eV on average (0.8% of the first layer's HSE06 gap). In 73 cases drawn at random, a wider search from another seed found a passivated form over 0.1 eV lower in r²SCAN for 21, by up to 3.44 eV (74% of its binding energy). In 69 cases, VASP's r²SCAN binding energy on the same structures differed by 0.03 eV on average (0.5%).", "notes": ["The lone interstitial: In HSE06's charge +1 it brings the new bond O224–H271.", "In HSE06 the valence band of amorphous Al₂O₃ reaches into the gap of amorphous InGa₃Zn₂O₈, to 0.25 eV, so a level or a Fermi level under that lies in that band.", "Bare: In charge +1 the atoms ended in different forms in HSE06 and r²SCAN, so part of their difference is one of structure.", "Bare: None of the other charges that were tried gave HSE06 a deep level in that range. This cell can't show a shallow level.", "With the passivant: Other charges were tried only in r²SCAN, which gave none that HSE06 took up. This cell can't show a shallow level."], "conventions": "Edges, levels and orbitals count from each functional's own valence edge of amorphous InGa₃Zn₂O₈, where that layer comes nearest to the bare defect, though a lone interstitial inside that layer counts from the edge at its own place. A built-in field makes that edge vary with depth, which moves any energy that changes the charge. A binding energy is what it takes to remove the passivant, and a reaction energy is negative where passivation gives energy off. An energy at an edge or at mid-gap has the Fermi level there in amorphous InGa₃Zn₂O₈, and each defect in its lowest held charge. Atoms keep their numbers in the clean stack, added ones follow those, and z runs across the layers. Each near atom is at its periodic image nearest the defect, so a bond may cross the cell's edge. An IAO charge is an atom's charge in our DFT code's intrinsic atomic orbitals.", "band_edges_eV": {"HSE06": {"amorphous InGa₃Zn₂O₈": {"valence": 0.0, "conduction": 2.86}, "amorphous Al₂O₃": {"valence": 0.25, "conduction": 5.69}}, "HISS": {"amorphous InGa₃Zn₂O₈": {"valence": 0.0, "conduction": 3.81}, "amorphous Al₂O₃": {"valence": 0.19, "conduction": 6.7}}, "TASK": {"amorphous InGa₃Zn₂O₈": {"valence": 0.0, "conduction": 2.71}, "amorphous Al₂O₃": {"valence": 0.14, "conduction": 6.26}}, "r²SCAN": {"amorphous InGa₃Zn₂O₈": {"valence": 0.0, "conduction": 1.71}, "amorphous Al₂O₃": {"valence": 0.18, "conduction": 4.55}}}, "binding_energy_eV": {"against a free H atom": {"at the valence edge": {"HSE06": 5.46, "HISS": 6.02, "r²SCAN": 4.65}, "at mid-gap": {"HSE06": 4.03, "HISS": 4.11, "r²SCAN": 3.79}, "at the conduction edge": {"HSE06": 2.6, "HISS": 2.2, "r²SCAN": 2.94}}, "against interstitial H, as found at one place 5.5 Å into the amorphous InGa₃Zn₂O₈": {"at the valence edge, where HSE06 gives that the charge +1": {"HSE06": -0.18, "r²SCAN": -0.12}, "at mid-gap, where HSE06 gives that the charge +1": {"HSE06": -0.18, "r²SCAN": -0.12}, "at the conduction edge, where HSE06 gives that the charge +1": {"HSE06": -0.18, "r²SCAN": -0.12}}}, "reaction_energy_at_mid-gap_eV": {"exchanging atoms with H₂ molecules": {"HSE06": -1.76, "HISS": -1.85, "r²SCAN": -1.46}}, "effect on the gap of amorphous InGa₃Zn₂O₈": {"bare, it has the charge +1 across the gap, as a fixed charge or an ionised donor; with the passivant, it has the charge +2 across the gap, as a fixed charge or an ionised donor": ["HSE06", "HISS", "r²SCAN"]}, "lowest_held_charges_as_the_Fermi_level_rises_through_that_gap": {"bare": {"HSE06": ["+1"], "HISS": ["+1"], "TASK": ["+1"], "r²SCAN": ["+1"]}, "passivated": {"HSE06": ["+2"], "HISS": ["+2"], "r²SCAN": ["+2"]}}, "charge_transition_levels_eV": {"bare": "No deep level was found.", "passivated": "No deep level was found."}, "agreement_of_the_functionals": {"spread_of_the_binding_energy_at_mid-gap": "0.32 eV, or 8% of HSE06's binding energy", "all_give_the_reaction_with_the_elements_one_sign": true, "all_give_one_effect_on_the_gap": true}, "bare_at_mid-gap_in_HSE06": [{"charge": "+1", "net_spin_moment_mu_B": 0, "atoms": [{"atom": "Hf271", "bonds_angstrom": {"O266": 1.989, "O138": 1.992, "O246": 2.011, "O268": 2.05, "O103": 2.151}, "iao_charge": 1.62}, {"atom": "Zn41", "bonds_angstrom": {"O248": 1.929, "O258": 1.981, "O132": 2.009}, "bond_angles_degrees": [99.4, 105.1, 105.9], "iao_charge": 1.54, "iao_charge_in_the_clean_stack": 1.53}, {"atom": "O103", "bonds_angstrom": {"Ga12": 1.925, "Hf271": 2.151, "In40": 2.201}, "bond_angles_degrees": [92.0, 112.6, 114.7], "iao_charge": -0.86, "iao_charge_in_the_clean_stack": -0.92}], "new_bonds_angstrom": {"O103–Hf271": 2.15, "O138–Hf271": 1.99, "O246–Hf271": 2.01, "O266–Hf271": 1.99, "O268–Hf271": 2.05}, "broken_bonds_angstrom": {"Zn41–O103": 2.56}, "largest_move_of_a_host_atom_angstrom": {"within 5 Å": 0.34, "beyond": 0.16}, "included_correction_for_periodic_images_eV": 0.08}], "passivated_in_HSE06": [{"charge": "+2", "net_spin_moment_mu_B": 0, "atoms": [{"atom": "Hf271", "bonds_angstrom": {"O138": 1.966, "O266": 1.969, "O268": 2.053, "O216": 2.132, "O246": 2.195, "O226": 2.819}, "iao_charge": 1.62}, {"atom": "H272", "bonds_angstrom": {"O104": 0.985}, "iao_charge": 0.38}, {"atom": "Ga25", "bonds_angstrom": {"O225": 1.871, "O117": 1.872, "O122": 1.9, "O229": 1.915}, "bond_angles_degrees": [90.5, 90.5, 101.3, 111.3, 125.5, 138.8], "iao_charge": 1.17, "iao_charge_in_the_clean_stack": 1.15}, {"atom": "O106", "bonds_angstrom": {"Al179": 1.801, "Ga11": 1.808, "In31": 2.22}, "bond_angles_degrees": [88.3, 114.6, 122.1], "iao_charge": -0.83, "iao_charge_in_the_clean_stack": -0.79}, {"atom": "Zn46", "bonds_angstrom": {"O65": 1.939, "O114": 1.999, "O92": 2.007}, "bond_angles_degrees": [108.2, 119.4, 132.4], "iao_charge": 1.55, "iao_charge_in_the_clean_stack": 1.54}, {"atom": "O77", "bonds_angstrom": {"Ga15": 1.826, "Ga28": 1.961, "In22": 2.155}, "bond_angles_degrees": [113.7, 115.4, 116.7], "iao_charge": -0.83, "iao_charge_in_the_clean_stack": -0.87}, {"atom": "Zn47", "bonds_angstrom": {"O246": 1.96, "O240": 1.974, "O216": 2.002, "O204": 2.012}, "bond_angles_degrees": [77.6, 82.8, 100.1, 106.9, 152.2, 164.6], "iao_charge": 1.54, "iao_charge_in_the_clean_stack": 1.55}, {"atom": "O226", "bonds_angstrom": {"Al192": 1.779, "Al180": 1.851, "Al153": 1.939, "Hf271": 2.819}, "bond_angles_degrees": [87.4, 94.6, 102.2, 103.1, 125.4, 129.9], "iao_charge": -0.91, "iao_charge_in_the_clean_stack": -0.97}], "new_bonds_angstrom": {"In40–O246": 2.41, "Zn47–O204": 2.01, "O104–H272": 0.98, "O138–Hf271": 1.97, "O216–Hf271": 2.13, "O226–Hf271": 2.82, "O246–Hf271": 2.2, "O266–Hf271": 1.97, "O268–Hf271": 2.05}, "broken_bonds_angstrom": {"Ga25–O106": 2.95, "Zn46–O77": 2.49, "Zn47–O226": 2.71, "Al179–O216": 3.04}, "largest_move_of_a_host_atom_angstrom": {"within 5 Å": 1.1, "beyond": 0.28}, "included_correction_for_periodic_images_eV": 0.18, "near_atoms_angstrom": {"O268": [-1.11, -0.28, 1.55], "Hf271": [0.01, -1.8, 0.74], "H272": [-0.01, 1.8, -0.74], "O138": [1.56, -0.65, 1.1], "O266": [0.36, -1.65, -1.19], "Ga12": [-2.4, 0.53, 0.45], "O104": [0.59, 2.01, -1.5], "O74": [-1.62, 2.09, -0.05], "In38": [1.53, 0.06, -2.64], "Al180": [-0.89, -0.08, 3.41], "O132": [-0.41, 0.33, -3.5], "O246": [-1.76, -3.09, 0.51], "Ga10": [-0.86, 2.08, -2.86], "Zn44": [-1.11, 3.55, 1.11], "O226": [-0.39, -1.86, 3.53], "O216": [0.55, -3.67, 1.62], "Zn43": [1.66, 3.74, -0.74], "Zn53": [-2.78, 3.28, -1.12], "O193": [0.51, 4.45, 0.64], "Al192": [1.27, -1.77, 4.15], "Zn47": [-1.34, -4.02, 2.18], "Al179": [3.49, -3.37, 2.34], "Al153": [-2.02, -2.42, 4.42], "Ga11": [1.27, -5.37, 1.79], "O240": [-1.33, -4.15, 4.15], "O106": [3.04, -5.08, 1.99], "O204": [-3.12, -4.86, 2.57], "O225": [5.21, 2.35, 3.09], "In31": [4.42, -5.0, 0.25], "O122": [3.45, 3.91, 4.37], "O117": [5.47, 4.49, 1.54], "Ga25": [5.01, 4.2, 3.33], "O229": [-4.95, 5.29, 4.51], "In22": [2.69, 2.36, -8.04], "O65": [1.64, 3.72, -9.26], "Ga15": [-5.29, 3.74, -8.36], "O77": [4.39, 2.86, -9.26], "Ga28": [4.95, 1.47, -10.52], "O114": [3.21, 1.74, -11.21], "Zn46": [2.68, 3.64, -10.89], "O92": [2.98, 5.32, -11.95]}}], "hydrogen's_vibrations_in_r²SCAN": {"charge": "+2", "stretches_with_only_that_bond's_atoms_moving_per_cm": [{"bond": "O104–H272", "length_angstrom": 0.988, "with_H": {"harmonic": 3313, "anharmonic_fundamental": 3042}, "with_D": {"harmonic": 2412, "anharmonic_fundamental": 2269}}], "harmonic_modes_of_its_H_with_all_other_atoms_held_per_cm": [745, 1054, 3223], "their_zero_point_energy_eV": {"H": 0.311, "D": 0.22}}, "higher_forms_with_the_passivant": {"charge +2": {"r²SCAN": [{"eV_higher": 0.15, "net_spin_moment_mu_B": 0, "new_bonds_angstrom": {"In40–O246": 2.39, "Zn47–O204": 2.02, "O74–H272": 1.02, "O138–Hf271": 1.96, "O216–Hf271": 2.13, "O226–Hf271": 2.79, "O246–Hf271": 2.21, "O266–Hf271": 1.97, "O268–Hf271": 2.05}, "broken_bonds_angstrom": {"Ga25–O106": 2.91, "Zn47–O226": 2.72, "Al179–O216": 3.05}}, {"eV_higher": 0.23, "net_spin_moment_mu_B": 0, "new_bonds_angstrom": {"O103–Hf271": 2.19, "O104–H272": 0.99, "O138–Hf271": 1.99, "O246–Hf271": 2.01, "O266–Hf271": 2.0, "O268–Hf271": 2.04}}, {"eV_higher": 0.45, "net_spin_moment_mu_B": 0, "new_bonds_angstrom": {"Ga34–O135": 2.23, "O74–H272": 1.02, "O103–Hf271": 2.2, "O138–Hf271": 1.98, "O246–Hf271": 2.02, "O266–Hf271": 1.99, "O268–Hf271": 2.04}, "broken_bonds_angstrom": {"Zn41–O103": 2.44}}, {"eV_higher": 0.57, "net_spin_moment_mu_B": 0, "new_bonds_angstrom": {"In40–O246": 2.37, "Zn47–O204": 1.96, "O138–Hf271": 2.0, "O216–Hf271": 2.11, "O226–Hf271": 2.19, "O246–Hf271": 2.14, "O266–Hf271": 2.16, "O266–H272": 0.97, "O268–Hf271": 2.04}, "broken_bonds_angstrom": {"Ga25–O106": 2.89, "In38–O266": 3.06, "Zn47–O226": 2.99, "Al179–O216": 3.11}}, {"eV_higher": 0.61, "net_spin_moment_mu_B": 0, "new_bonds_angstrom": {"Zn59–O90": 2.1, "O103–Hf271": 2.06, "O138–Hf271": 2.16, "O138–H272": 0.99, "O246–Hf271": 2.0, "O266–Hf271": 1.97, "O268–Hf271": 2.03}, "broken_bonds_angstrom": {"Zn41–O103": 2.72, "Zn59–O138": 2.7}}, {"eV_higher": 0.86, "net_spin_moment_mu_B": 0, "new_bonds_angstrom": {"In40–O246": 2.37, "Zn47–O204": 1.98, "Zn59–O90": 2.23, "O138–Hf271": 2.14, "O138–H272": 0.99, "O216–Hf271": 2.14, "O226–Hf271": 2.76, "O246–Hf271": 2.09, "O266–Hf271": 1.92, "O268–Hf271": 2.04}, "broken_bonds_angstrom": {"Ga25–O106": 2.92, "In38–O266": 2.7, "Zn47–O226": 2.87, "Al179–O216": 3.1}}, {"eV_higher": 0.9, "net_spin_moment_mu_B": 0, "new_bonds_angstrom": {"In40–O246": 2.41, "Zn47–O204": 1.99, "O138–Hf271": 1.97, "O216–Hf271": 2.07, "O226–Hf271": 2.65, "O246–Hf271": 2.17, "O266–Hf271": 1.92, "O268–Hf271": 2.27, "O268–H272": 0.97}, "broken_bonds_angstrom": {"Ga25–O106": 2.88, "In38–O266": 2.76, "Zn47–O226": 2.84, "Al179–O216": 3.05}}, {"eV_higher": 1.02, "net_spin_moment_mu_B": 0, "new_bonds_angstrom": {"In40–O246": 2.46, "Zn47–O204": 1.96, "O103–Hf271": 2.23, "O138–Hf271": 2.01, "O216–H272": 0.97, "O246–Hf271": 2.08, "O266–Hf271": 1.97, "O268–Hf271": 2.03}, "broken_bonds_angstrom": {"Ga25–O106": 2.86, "Zn47–O226": 2.85, "Al179–O216": 3.06}}]}}, "run_times": ["r²SCAN relaxation in our DFT code, 59 runs (270 to 271 atoms): 84 to 1,581 s each on 16 vCPUs (AMD EPYC, Intel Xeon).", "search of the defect's forms with the learned potential PET-MAD, 6 runs (270 to 271 atoms): 296 to 1,043 s each on 16 vCPUs (AMD EPYC).", "r²SCAN single point with a search for lower states in our DFT code, 7 runs (270 to 271 atoms): 123 to 237 s each on 16 vCPUs (AMD EPYC).", "r²SCAN rough single points on the proposed forms in our DFT code, 19 runs (270 to 271 atoms): 29 to 326 s each on 16 vCPUs (AMD EPYC, Intel Xeon).", "relaxations with a learned potential, and not DFT, 11 runs (270 to 271 atoms): 7 to 20 s each on one shared H100.", "HSE06 relaxation in our DFT code, 7 runs (270 to 271 atoms): 18 to 31 s each on one H200.", "HSE06 single point with a search for lower states in our DFT code (270 atoms): 588 s on 32 vCPUs (AMD EPYC).", "HSE06 single point with a search for lower states in our DFT code, 4 runs (270 to 271 atoms): 39 to 41 s each on one H200.", "HISS single point with a search for lower states in our DFT code, 2 runs (270 to 271 atoms): 52 to 72 s each on one H200.", "HISS single point with a search for lower states in our DFT code (270 atoms): 559 s on 32 vCPUs (AMD EPYC).", "TASK single point with a search for lower states in our DFT code, 2 runs (270 atoms): 145 to 246 s each on 16 vCPUs (AMD EPYC).", "r²SCAN displacements of hydrogen in our DFT code (271 atoms): 654 s on 16 vCPUs (Intel Xeon).", "HSE06 relaxation in our DFT code, 2 runs (271 atoms): 407 to 408 s each on 16 vCPUs (AMD EPYC).", "HSE06 relaxation in our DFT code (271 atoms): 418 s on 32 vCPUs (AMD EPYC).", "HSE06 relaxation in our DFT code (271 atoms): 19 s on one H100.", "HSE06 single point with a search for lower states in our DFT code (271 atoms): 37 s on one H100."]}